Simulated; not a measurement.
{"material": "Pt(001) on Ga₂O₃(01−12) (corundum structure)", "family": "metal films on oxides and halides", "design": {"metal": "Pt(001)", "substrate": "alpha-Ga2O3(01-12)"}, "interface": "Pt(001) on Ga₂O₃(01−12) (corundum structure)", "metal_structure": "fcc", "model": "A clean film on a clean face, at 0 K. It is strained to a common cell with at least six of its atoms to a layer, and never to a smaller one or a multiple of that, even where the two lattices match, so it usually meets the face at many different sites. The work of adhesion is the work to part them, or twice the metal's surface energy if that is less. The contact angle follows from it by the Young–Dupré equation.", "method": "r²SCAN+rVV10 with PAW at 450 eV, in the DFT code. The learned potential PET-MAD searched for the face's reconstruction and the film's placing, and DFT relaxed the lowest that it found, with the ceramic's lower half held and the film's outer layers rigid. There is no dipole correction. Each material's crystal and surface energy, and an insulator's band edges, were calculated once beforehand, and aren't among this design's timed runs.", "check_against_measurements": {"summary": "The work of adhesion was compared with published wetting, mostly read at second hand (Harding 1970, Ogino 1973, Li 1992, Gladkikh 2015, and others). Nearly all is of liquid drops, whose works were divided by 0.78, the median ratio of the liquids' measured tensions to the calculated surface energies. On 46 pairs, changes were 0.73 J/m² off, against 0.84 for predicting none, but changes of substrate alone were no better than predicting none, and Fe, Co and Ni on silica came out about 1 J/m² too low. So the least change is supported only for a change of metal. A single contact angle, fitted to all pairs, does better, at 0.60. Pairs that reacted in the laboratory were left out, though some are allowed here, such as Ti on MgO. The angle was not scored, and the height and the barrier are unchecked. Three pairs that were found later, on Y₂O₃ and BaTiO₃, were missed by 0.4 to 0.6 J/m², and leave those figures nearly as they are. Only 16 of the listed crystals were compared, so the rest are unchecked, as are films of Sb, Bi and compounds.", "properties": {"work of adhesion": {"bar": "missed, with an error in a change of 0.73 J/m² where at most 0.45 was allowed, and 73% of signs right where 80% were needed", "least_change_taken_as_resolved": "0.8 J/m²"}}, "failed": {"a work of adhesion's change between two substrates": "an error in a change of 0.68 J/m², against a bar of 0.45 and 0.60 for predicting no change"}}, "known_limit": "The work to part is the strained film's, while the metal's surface energy is the unstrained one. The contact angle, the cap on the work of adhesion and any interface energy therefore mix the two, and may be biased where the strain changes the film's area by over 5%, as it does in this cell. The size of that bias wasn't calculated.", "work_of_adhesion_J_per_m2": 1.69, "work_to_part_J_per_m2": 1.69, "work_to_part_before_sides_relax_J_per_m2": 2.43, "work_to_part_by_PET_MAD_J_per_m2": 1.18, "given_back_as_sides_relax_J_per_m2": {"film": 0.19, "ceramic": 0.55}, "contact_angle_degrees": 109, "metal_surface_energy_J_per_m2": 2.5, "ceramic_surface_energy_mean_of_both_faces_J_per_m2": 1.77, "first_layer_above_highest_ceramic_atom_angstrom": 1.93, "first_layer_to_nearest_ceramic_atom": {"Pt–O": {"least_angstrom": 2.14, "mean_angstrom": 2.52, "film_atoms": 13, "film_atoms_near_the_least": 8, "near_means_within_angstrom": 0.35}, "Pt–Ga": {"least_angstrom": 2.49, "mean_angstrom": 2.72, "film_atoms": 13, "film_atoms_near_the_least": 10, "near_means_within_angstrom": 0.35}}, "in_the_top_angstrom_of_a_cell_of_the_bare_face": "4 O and 2 Ga", "area_angstrom2": 105.7, "film_principal_strains": [0.0613, -0.006], "angle_as_laid_between_film_shortest_in_plane_bond_and_face_shortest_repeat_degrees": 35.4, "k_mesh": [3, 3, 1], "electron_barrier_with_HSE06_edges_eV": 1.82, "ceramic_HSE06_gap_on_its_mesh_eV": 4.76, "barrier_range_over_the_middle_atoms_eV": 0.23, "barrier_definition": "The bulk's HSE06 conduction edge, lined up on the electrostatic potential at the slab's middle atoms, less the slab's r²SCAN+rVV10 Fermi level. The range is the span of those atoms' line-ups. That span is between single sites of a thin, relaxed slab, and isn't the mean's error. In 173 test designs the innermost atoms alone moved the mean by at most about 0.25 eV.", "bulk_HSE06_and_r2SCAN_edges_seconds_on_16_CPUs": 32, "structure_relaxed_by_PET_MAD": {"cell_angstrom": [[9.949, 0.0, 0.0], [0.0, 10.622, 0.0], [0.0, 0.0, 28.229]], "elements": ["O", "O", "O", "O", "O", "O", "O", "O", "Ga", "Ga", "Ga", "Ga", "Ga", "Ga", "Ga", "Ga", "O", "O", "O", "O", "O", "O", "O", "O", "Ga", "Ga", "Ga", "Ga", "Ga", "Ga", "Ga", "Ga", "O", "O", "O", "O", "O", "O", "O", "O", "O", "O", "O", "O", "O", "O", "O", "O", "Ga", "Ga", "Ga", "Ga", "Ga", "Ga", "Ga", "Ga", "O", "O", "O", "O", "O", "O", "O", "O", "Ga", "Ga", "Ga", "Ga", "Ga", "Ga", "Ga", "Ga", "O", "O", "O", "O", "O", "O", "O", "O", "O", "O", "O", "O", "O", "O", "O", "O", "Ga", "Ga", "Ga", "Ga", "Ga", "Ga", "Ga", "Ga", "O", "O", "O", "O", "O", "O", "O", "O", "Ga", "Ga", "Ga", "Ga", "Ga", "Ga", "Ga", "Ga", "O", "O", "O", "O", "O", "O", "O", "O", "Pt", "Pt", "Pt", "Pt", "Pt", "Pt", "Pt", "Pt", "Pt", "Pt", "Pt", "Pt", "Pt", "Pt", "Pt", "Pt", "Pt", "Pt", "Pt", "Pt", "Pt", "Pt", "Pt", "Pt", "Pt", "Pt", "Pt", "Pt", "Pt", "Pt", "Pt", "Pt", "Pt", "Pt", "Pt", "Pt", "Pt", "Pt", "Pt", "Pt", "Pt", "Pt", "Pt", "Pt", "Pt", "Pt", "Pt", "Pt", "Pt", "Pt", "Pt", "Pt"], "positions_angstrom": [[1.745, 4.218, 5.5], [1.745, 9.529, 5.5], [6.72, 4.218, 5.5], [6.72, 9.529, 5.5], [0.738, 1.563, 5.5], [0.738, 6.874, 5.5], [5.713, 1.563, 5.5], [5.713, 6.874, 5.5], [2.321, 0.678, 5.912], [2.321, 5.989, 5.912], [7.296, 0.678, 5.912], [7.296, 5.989, 5.912], [0.163, 3.334, 5.912], [0.163, 8.645, 5.912], [5.137, 3.334, 5.912], [5.137, 8.645, 5.912], [4.01, 4.802, 6.48], [4.01, 10.113, 6.48], [8.984, 4.802, 6.48], [8.984, 10.113, 6.48], [3.449, 2.147, 6.481], [3.449, 7.458, 6.481], [8.423, 2.147, 6.481], [8.423, 7.458, 6.481], [2.523, 3.638, 7.292], [2.523, 8.949, 7.292], [7.498, 3.638, 7.292], [7.498, 8.949, 7.292], [9.91, 0.983, 7.292], [9.91, 6.294, 7.292], [4.936, 0.983, 7.292], [4.936, 6.294, 7.292], [1.711, 0.244, 7.727], [1.711, 5.555, 7.727], [6.685, 0.244, 7.727], [6.685, 5.555, 7.727], [0.774, 2.899, 7.727], [0.774, 8.21, 7.727], [5.748, 2.899, 7.727], [5.748, 8.21, 7.727], [4.207, 1.14, 9.079], [4.207, 6.451, 9.079], [9.182, 1.14, 9.079], [9.182, 6.451, 9.079], [3.253, 3.795, 9.079], [3.253, 9.106, 9.079], [8.228, 3.795, 9.079], [8.228, 9.106, 9.079], [0.002, 3.031, 9.455], [0.002, 8.342, 9.455], [4.977, 3.031, 9.455], [4.977, 8.342, 9.455], [2.483, 0.375, 9.455], [2.483, 5.686, 9.455], [7.458, 0.375, 9.455], [7.458, 5.686, 9.455], [1.51, 1.841, 10.206], [1.51, 7.152, 10.206], [6.485, 1.841, 10.206], [6.485, 7.152, 10.206], [0.977, 4.496, 10.206], [0.977, 9.807, 10.206], [5.951, 4.496, 10.206], [5.951, 9.807, 10.206], [0.007, 0.656, 10.956], [0.001, 5.964, 10.966], [4.967, 0.652, 10.95], [4.974, 5.957, 10.964], [2.483, 3.312, 10.966], [2.489, 8.625, 10.962], [7.453, 3.306, 10.956], [7.466, 8.61, 10.94], [4.206, 2.543, 11.331], [4.21, 7.84, 11.327], [9.191, 2.551, 11.309], [9.201, 7.849, 11.314], [3.246, 5.2, 11.336], [3.248, 10.511, 11.321], [8.216, 5.194, 11.324], [8.221, 10.504, 11.292], [1.75, 3.462, 12.755], [1.791, 8.796, 12.756], [6.681, 3.428, 12.731], [6.686, 8.746, 12.698], [0.75, 0.797, 12.727], [0.76, 6.132, 12.757], [5.686, 0.768, 12.728], [5.709, 6.086, 12.762], [2.473, 0.053, 13.081], [2.487, 5.357, 13.103], [7.43, 0.054, 13.012], [7.441, 5.328, 13.081], [9.963, 2.725, 13.055], [10.032, 8.029, 13.043], [4.934, 2.676, 13.105], [4.955, 7.974, 13.083], [3.965, 4.148, 13.931], [3.993, 9.446, 13.91], [8.945, 4.163, 13.863], [8.991, 9.444, 13.786], [3.462, 1.481, 13.926], [3.473, 6.806, 13.943], [8.436, 1.487, 13.78], [8.433, 6.801, 13.851], [2.448, 2.989, 14.694], [2.538, 8.353, 14.784], [7.476, 2.943, 14.552], [7.478, 8.318, 14.487], [-0.06, 0.339, 14.594], [-0.059, 5.704, 14.651], [5.017, 0.27, 14.642], [4.975, 5.642, 14.686], [1.626, 4.835, 14.966], [1.676, 10.225, 15.018], [6.675, 4.76, 14.957], [6.813, 10.139, 14.865], [0.674, 2.192, 14.895], [0.75, 7.598, 14.936], [5.804, 2.094, 14.918], [5.8, 7.474, 14.936], [9.456, 2.205, 16.713], [3.338, 3.074, 17.054], [1.05, 4.567, 16.996], [7.254, 3.958, 16.902], [4.819, 5.474, 17.181], [2.697, 7.19, 17.089], [0.076, 8.457, 16.778], [8.754, 6.175, 16.957], [6.5, 7.888, 16.931], [4.178, 9.534, 16.983], [2.064, 0.565, 16.904], [8.055, 10.435, 16.651], [5.482, 1.424, 16.929], [-0.158, 0.052, 18.646], [3.773, 0.973, 18.906], [1.402, 2.464, 18.841], [7.688, 1.859, 18.687], [5.342, 3.42, 18.902], [2.922, 5.052, 18.937], [0.67, 6.7, 18.89], [9.153, 4.203, 18.869], [6.846, 5.913, 18.924], [4.563, 7.595, 18.924], [2.153, 9.18, 18.856], [8.302, 8.365, 18.831], [6.124, 10.081, 18.808], [9.493, 2.212, 20.766], [3.371, 3.029, 20.766], [1.075, 4.663, 20.766], [7.198, 3.846, 20.766], [4.902, 5.48, 20.766], [2.606, 7.115, 20.766], [0.31, 8.749, 20.766], [8.728, 6.298, 20.766], [6.432, 7.932, 20.766], [4.136, 9.566, 20.766], [1.84, 0.578, 20.766], [7.963, 10.383, 20.766], [5.667, 1.395, 20.766], [-0.073, 0.169, 22.729], [3.754, 0.986, 22.729], [1.458, 2.621, 22.729], [7.58, 1.804, 22.729], [5.284, 3.438, 22.729], [2.988, 5.072, 22.729], [0.692, 6.706, 22.729], [9.111, 4.255, 22.729], [6.815, 5.889, 22.729], [4.519, 7.523, 22.729], [2.223, 9.157, 22.729], [8.345, 8.34, 22.729], [6.05, 9.974, 22.729]]}, "structure_relaxed_by_DFT": {"cell_angstrom": [[9.949, 0.0, 0.0], [0.0, 10.622, 0.0], [0.0, 0.0, 28.229]], "elements": ["O", "O", "O", "O", "O", "O", "O", "O", "Ga", "Ga", "Ga", "Ga", "Ga", "Ga", "Ga", "Ga", "O", "O", "O", "O", "O", "O", "O", "O", "Ga", "Ga", "Ga", "Ga", "Ga", "Ga", "Ga", "Ga", "O", "O", "O", "O", "O", "O", "O", "O", "O", "O", "O", "O", "O", "O", "O", "O", "Ga", "Ga", "Ga", "Ga", "Ga", "Ga", "Ga", "Ga", "O", "O", "O", "O", "O", "O", "O", "O", "Ga", "Ga", "Ga", "Ga", "Ga", "Ga", "Ga", "Ga", "O", "O", "O", "O", "O", "O", "O", "O", "O", "O", "O", "O", "O", "O", "O", "O", "Ga", "Ga", "Ga", "Ga", "Ga", "Ga", "Ga", "Ga", "O", "O", "O", "O", "O", "O", "O", "O", "Ga", "Ga", "Ga", "Ga", "Ga", "Ga", "Ga", "Ga", "O", "O", "O", "O", "O", "O", "O", "O", "Pt", "Pt", "Pt", "Pt", "Pt", "Pt", "Pt", "Pt", "Pt", "Pt", "Pt", "Pt", "Pt", "Pt", "Pt", "Pt", "Pt", "Pt", "Pt", "Pt", "Pt", "Pt", "Pt", "Pt", "Pt", "Pt", "Pt", "Pt", "Pt", "Pt", "Pt", "Pt", "Pt", "Pt", "Pt", "Pt", "Pt", "Pt", "Pt", "Pt", "Pt", "Pt", "Pt", "Pt", "Pt", "Pt", "Pt", "Pt", "Pt", "Pt", "Pt", "Pt"], "positions_angstrom": [[1.745, 4.218, 5.5], [1.745, 9.529, 5.5], [6.72, 4.218, 5.5], [6.72, 9.529, 5.5], [0.738, 1.563, 5.5], [0.738, 6.874, 5.5], [5.713, 1.563, 5.5], [5.713, 6.874, 5.5], [2.321, 0.678, 5.912], [2.321, 5.989, 5.912], [7.296, 0.678, 5.912], [7.296, 5.989, 5.912], [0.163, 3.334, 5.912], [0.163, 8.645, 5.912], [5.137, 3.334, 5.912], [5.137, 8.645, 5.912], [4.01, 4.802, 6.48], [4.01, 10.113, 6.48], [8.984, 4.802, 6.48], [8.984, 10.113, 6.48], [3.449, 2.147, 6.481], [3.449, 7.458, 6.481], [8.423, 2.147, 6.481], [8.423, 7.458, 6.481], [2.523, 3.638, 7.292], [2.523, 8.949, 7.292], [7.498, 3.638, 7.292], [7.498, 8.949, 7.292], [9.91, 0.983, 7.292], [9.91, 6.294, 7.292], [4.936, 0.983, 7.292], [4.936, 6.294, 7.292], [1.711, 0.244, 7.727], [1.711, 5.555, 7.727], [6.685, 0.244, 7.727], [6.685, 5.555, 7.727], [0.774, 2.899, 7.727], [0.774, 8.21, 7.727], [5.748, 2.899, 7.727], [5.748, 8.21, 7.727], [4.207, 1.14, 9.079], [4.207, 6.451, 9.079], [9.182, 1.14, 9.079], [9.182, 6.451, 9.079], [3.253, 3.795, 9.079], [3.253, 9.106, 9.079], [8.228, 3.795, 9.079], [8.228, 9.106, 9.079], [0.002, 3.031, 9.455], [0.002, 8.342, 9.455], [4.977, 3.031, 9.455], [4.977, 8.342, 9.455], [2.483, 0.375, 9.455], [2.483, 5.686, 9.455], [7.458, 0.375, 9.455], [7.458, 5.686, 9.455], [1.51, 1.841, 10.206], [1.51, 7.152, 10.206], [6.485, 1.841, 10.206], [6.485, 7.152, 10.206], [0.977, 4.496, 10.206], [0.977, 9.807, 10.206], [5.951, 4.496, 10.206], [5.951, 9.807, 10.206], [0.007, 0.656, 10.955], [0.0, 5.96, 10.963], [4.966, 0.651, 10.951], [4.971, 5.953, 10.961], [2.487, 3.308, 10.967], [2.49, 8.625, 10.96], [7.456, 3.305, 10.954], [7.468, 8.61, 10.936], [4.209, 2.542, 11.32], [4.211, 7.844, 11.311], [9.192, 2.554, 11.296], [9.199, 7.852, 11.298], [3.243, 5.198, 11.322], [3.246, 10.513, 11.311], [8.216, 5.197, 11.309], [8.221, 10.509, 11.28], [1.75, 3.455, 12.739], [1.788, 8.798, 12.738], [6.687, 3.426, 12.711], [6.687, 8.754, 12.677], [0.754, 0.806, 12.709], [0.761, 6.136, 12.729], [5.686, 0.768, 12.716], [5.713, 6.089, 12.735], [2.471, 0.061, 13.076], [2.474, 5.351, 13.092], [7.426, 0.062, 13.001], [7.442, 5.327, 13.068], [9.971, 2.717, 13.049], [10.036, 8.021, 13.029], [4.946, 2.667, 13.102], [4.964, 7.979, 13.066], [3.97, 4.148, 13.898], [3.995, 9.448, 13.878], [8.954, 4.169, 13.836], [8.99, 9.442, 13.752], [3.469, 1.484, 13.907], [3.475, 6.806, 13.9], [8.443, 1.493, 13.754], [8.439, 6.803, 13.824], [2.46, 2.99, 14.69], [2.541, 8.351, 14.739], [7.494, 2.951, 14.54], [7.485, 8.323, 14.464], [-0.077, 0.325, 14.595], [-0.069, 5.714, 14.658], [5.012, 0.26, 14.663], [4.971, 5.647, 14.651], [1.615, 4.835, 14.907], [1.667, 10.22, 14.967], [6.67, 4.774, 14.902], [6.82, 10.15, 14.844], [0.677, 2.186, 14.892], [0.759, 7.587, 14.898], [5.827, 2.101, 14.885], [5.812, 7.478, 14.888], [9.434, 2.233, 16.701], [3.323, 3.086, 17.041], [1.048, 4.609, 16.957], [7.248, 4.003, 16.858], [4.805, 5.483, 17.133], [2.704, 7.216, 17.03], [0.153, 8.503, 16.778], [8.749, 6.225, 16.966], [6.486, 7.905, 16.896], [4.182, 9.592, 16.957], [2.042, 0.588, 16.871], [8.103, 10.417, 16.611], [5.473, 1.468, 16.897], [-0.141, 0.077, 18.6], [3.765, 0.991, 18.86], [1.384, 2.505, 18.797], [7.648, 1.84, 18.644], [5.338, 3.426, 18.844], [2.914, 5.089, 18.872], [0.684, 6.716, 18.842], [9.128, 4.198, 18.816], [6.826, 5.912, 18.866], [4.557, 7.618, 18.855], [2.157, 9.207, 18.803], [8.304, 8.379, 18.787], [6.138, 10.075, 18.746], [9.487, 2.22, 20.666], [3.365, 3.038, 20.666], [1.069, 4.672, 20.666], [7.191, 3.855, 20.666], [4.895, 5.489, 20.666], [2.599, 7.123, 20.666], [0.304, 8.757, 20.666], [8.722, 6.306, 20.666], [6.426, 7.94, 20.666], [4.13, 9.574, 20.666], [1.834, 0.586, 20.666], [7.957, 10.391, 20.666], [5.661, 1.403, 20.666], [-0.079, 0.178, 22.629], [3.747, 0.995, 22.629], [1.452, 2.629, 22.629], [7.574, 1.812, 22.629], [5.278, 3.446, 22.629], [2.982, 5.08, 22.629], [0.686, 6.714, 22.629], [9.104, 4.263, 22.629], [6.809, 5.897, 22.629], [4.513, 7.531, 22.629], [2.217, 9.166, 22.629], [8.339, 8.348, 22.629], [6.043, 9.983, 22.629]]}, "run_times": ["search of a film's placings with PET-MAD (172 atoms): 88 s on 16 vCPUs (Intel Xeon).", "r²SCAN+rVV10 relaxation of a slab, 5 runs (52 to 172 atoms): 56 to 913 s each on 16 vCPUs (AMD EPYC, Intel Xeon).", "r²SCAN+rVV10 levels of a slab (172 atoms): 196 s on 16 vCPUs (AMD EPYC)."]}